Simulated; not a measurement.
{"formula": "C2H9Ag2N2S3Sb", "space_group": "Pc", "property": "Raman spectrum", "method": {"name": "harmonic modes at Γ, from force constants by displacements in r²SCAN+rVV10, and Born charges and Raman tensors by perturbation theory in r²SCAN, with Placzek's formula for a powder's areas at 532 nm and 300 K, off resonance", "program": "The DFT code, with our own scripts for the modes, their symmetries and their areas", "known_error": "In our tests on 40 insulators, half of 110 measured Raman lines were met within 1.4%, and nine in ten within 7%; the line of largest area was the one that is measured strongest in 8 of 10 crystals (whose spectra we took from memory), and no efficiency was set against a measured one."}, "notes": ["Strongest means of largest area. Widths aren't calculated, and a narrow line may stand taller.", "Only a few kinds of bond are examined in naming a mode's motion, so it may also stretch others.", "Polar modes are given at their transverse frequencies, with only the Raman area that is scattered within about 15 cm⁻¹ of those. Their longitudinal and oblique waves scatter at other frequencies, and are left out of the lines, the total and the shares.", "Stability away from Γ wasn't calculated.", "The values leave out spin–orbit coupling.", "The remaining notes are on the crystal's structure and ground state.", "r²SCAN+rVV10 puts Cu's and Ag's filled d levels too high, so such a compound's gap is typically 0.6 to 1.1 eV too narrow, and can close."], "caution": "Some of these results are doubtful; see the notes after them.", "structure": {"cell": {"a": 6.103, "b": 11.89, "c": 7.395, "beta": 119.11}, "sites": [["Ag", "2a", 0, 0.1046, 0], ["Ag", "2a", 0.4094, 0.115, 0.91], ["Sb", "2a", 0.5943, 0.1062, 0.4942], ["C", "2a", 0.1471, 0.4829, 0.7966], ["C", "2a", 0.9059, 0.4496, 0.1853], ["N", "2a", 0.1093, 0.3721, 0.7015], ["N", "2a", 0.9395, 0.339, 0.2863], ["H", "2a", 0.0692, 0.2913, 0.2686], ["H", "2a", 0.2054, 0.478, 0.9621], ["H", "2a", 0.275, 0.3296, 0.7595], ["H", "2a", 0.2967, 0.4729, 0.2844], ["H", "2a", 0.7518, 0.4935, 0.191], ["H", "2a", 0.7739, 0.2944, 0.2274], ["H", "2a", 0.8529, 0.4362, 0.023], ["H", "2a", 0.9948, 0.3248, 0.7364], ["H", "2a", 1.0049, 0.3509, 0.4496], ["S", "2a", 0.0155, 0.1004, 0.5368], ["S", "2a", 0.3906, 0.2323, 0.1961], ["S", "2a", 0.6533, 0.2365, 0.7694]], "relaxed_in": "r²SCAN+rVV10", "starting_structure": "a measured one from the Crystallography Open Database"}, "values": {"lines_allowed_by_symmetry": 111, "strongest_line_cm-1": 331, "strongest_line_percent_of_area": 31, "strongest_line_efficiency_1e-9_per_cm_per_sr": 1300, "total_efficiency_1e-9_per_cm_per_sr": 4200, "lines": [{"frequency_cm-1": 30, "symmetry": "A″", "area_percent_of_strongest": null, "kinetic_energy_and_motion": "Ag 55%, Sb 25%, S 17%"}, {"frequency_cm-1": 36, "symmetry": "A″", "area_percent_of_strongest": null, "kinetic_energy_and_motion": "Ag 94%"}, {"frequency_cm-1": 42, "symmetry": "A″", "area_percent_of_strongest": null, "kinetic_energy_and_motion": "Ag 55%, S 21%, Sb 20%"}, {"frequency_cm-1": 48, "symmetry": "A′", "area_percent_of_strongest": null, "kinetic_energy_and_motion": "Ag 81%"}, {"frequency_cm-1": 54, "symmetry": "A′", "area_percent_of_strongest": "<1", "kinetic_energy_and_motion": "Ag 53%"}, {"frequency_cm-1": 56, "symmetry": "A′", "area_percent_of_strongest": "<1", "kinetic_energy_and_motion": "Ag 73%"}, {"frequency_cm-1": 66, "symmetry": "A″", "area_percent_of_strongest": "<1", "kinetic_energy_and_motion": "Ag 51%, Sb 30%, S 16%"}, {"frequency_cm-1": 67, "symmetry": "A′", "area_percent_of_strongest": 1, "kinetic_energy_and_motion": "Ag 46%, N 20%, C 18%"}, {"frequency_cm-1": 69, "symmetry": "A″", "area_percent_of_strongest": "<1", "kinetic_energy_and_motion": "Ag 78%"}, {"frequency_cm-1": 72, "symmetry": "A′", "area_percent_of_strongest": 3, "kinetic_energy_and_motion": "Ag 64%"}, {"frequency_cm-1": 79, "symmetry": "A′", "area_percent_of_strongest": 3, "kinetic_energy_and_motion": "Sb 33%, Ag 27%"}, {"frequency_cm-1": 82, "symmetry": "A″", "area_percent_of_strongest": "<1", "kinetic_energy_and_motion": "Sb 41%, Ag 33%, S 22%"}, {"frequency_cm-1": 84, "symmetry": "A′", "area_percent_of_strongest": 3, "kinetic_energy_and_motion": "Sb 36%, Ag 30%"}, {"frequency_cm-1": 91, "symmetry": "A″", "area_percent_of_strongest": "<1", "kinetic_energy_and_motion": "Ag 53%"}, {"frequency_cm-1": 91, "symmetry": "A′", "area_percent_of_strongest": 4, "kinetic_energy_and_motion": "Ag 35%, C 19%, Sb 18%"}, {"frequency_cm-1": 98, "symmetry": "A″", "area_percent_of_strongest": "<1", "kinetic_energy_and_motion": "N 39%, Ag 16%; turns C₂H₉N₂ groups"}, {"frequency_cm-1": 101, "symmetry": "A″", "area_percent_of_strongest": "<1", "kinetic_energy_and_motion": "Ag 31%, C 27%, N 20%"}, {"frequency_cm-1": 103, "symmetry": "A′", "area_percent_of_strongest": 5, "kinetic_energy_and_motion": "Ag 31%, Sb 22%"}, {"frequency_cm-1": 110, "symmetry": "A″", "area_percent_of_strongest": "<1", "kinetic_energy_and_motion": "Sb 37%, Ag 28%"}, {"frequency_cm-1": 113, "symmetry": "A″", "area_percent_of_strongest": "<1", "kinetic_energy_and_motion": "N 38%, C 34%; shifts C₂H₉N₂ groups"}, {"frequency_cm-1": 117, "symmetry": "A′", "area_percent_of_strongest": "<1", "kinetic_energy_and_motion": "Sb 29%, C 26%, N 23%"}, {"frequency_cm-1": 122, "symmetry": "A′", "area_percent_of_strongest": 4, "kinetic_energy_and_motion": "N 40%, H 21%; turns C₂H₉N₂ groups"}, {"frequency_cm-1": 140, "symmetry": "A″", "area_percent_of_strongest": "<1", "kinetic_energy_and_motion": "N 55%, H 18%; turns C₂H₉N₂ groups"}, {"frequency_cm-1": 154, "symmetry": "A′", "area_percent_of_strongest": 7, "kinetic_energy_and_motion": "S 72%"}, {"frequency_cm-1": 161, "symmetry": "A″", "area_percent_of_strongest": "<1", "kinetic_energy_and_motion": "S 42%, H 26%, C 26%"}, {"frequency_cm-1": 173, "symmetry": "A″", "area_percent_of_strongest": "<1", "kinetic_energy_and_motion": "S 58%, H 16%"}, {"frequency_cm-1": 181, "symmetry": "A′", "area_percent_of_strongest": 7, "kinetic_energy_and_motion": "S 54%; stretches Ag–S"}, {"frequency_cm-1": 191, "symmetry": "A′", "area_percent_of_strongest": 1, "kinetic_energy_and_motion": "H 41%, C 34%, S 18%; turns C₂H₉N₂ groups"}, {"frequency_cm-1": 196, "symmetry": "A″", "area_percent_of_strongest": "<1", "kinetic_energy_and_motion": "S 72%; stretches Ag–S"}, {"frequency_cm-1": 203, "symmetry": "A′", "area_percent_of_strongest": 2, "kinetic_energy_and_motion": "S 79%, Ag 15%; stretches Ag–S"}, {"frequency_cm-1": 206, "symmetry": "A″", "area_percent_of_strongest": 2, "kinetic_energy_and_motion": "S 46%, C 26%"}, {"frequency_cm-1": 207, "symmetry": "A″", "area_percent_of_strongest": 2, "kinetic_energy_and_motion": "S 64%; stretches Ag–S"}, {"frequency_cm-1": 215, "symmetry": "A″", "area_percent_of_strongest": 1, "kinetic_energy_and_motion": "S 35%, C 32%, H 20%"}, {"frequency_cm-1": 216, "symmetry": "A′", "area_percent_of_strongest": 7, "kinetic_energy_and_motion": "S 72%; stretches Ag–S"}, {"frequency_cm-1": 223, "symmetry": "A′", "area_percent_of_strongest": 2, "kinetic_energy_and_motion": "N 39%, H 25%, S 25%; bends C₂H₉N₂ groups"}, {"frequency_cm-1": 237, "symmetry": "A″", "area_percent_of_strongest": "<1", "kinetic_energy_and_motion": "S 90%; stretches Ag–S"}, {"frequency_cm-1": 242, "symmetry": "A′", "area_percent_of_strongest": 8, "kinetic_energy_and_motion": "S 90%; stretches Ag–S"}, {"frequency_cm-1": 260, "symmetry": "A″", "area_percent_of_strongest": 1, "kinetic_energy_and_motion": "S 58%; stretches Ag–S"}, {"frequency_cm-1": 261, "symmetry": "A′", "area_percent_of_strongest": 2, "kinetic_energy_and_motion": "S 85%; stretches Ag–S"}, {"frequency_cm-1": 265, "symmetry": "A″", "area_percent_of_strongest": "<1", "kinetic_energy_and_motion": "S 37%, N 22%, H 18%"}, {"frequency_cm-1": 290, "symmetry": "A′", "area_percent_of_strongest": 1, "kinetic_energy_and_motion": "N 62%, H 27%; turns C₂H₉N₂ groups"}, {"frequency_cm-1": 297, "symmetry": "A′", "area_percent_of_strongest": 8, "kinetic_energy_and_motion": "S 77%, Sb 19%; stretches Sb–S"}, {"frequency_cm-1": 298, "symmetry": "A″", "area_percent_of_strongest": 5, "kinetic_energy_and_motion": "S 79%, Sb 19%; stretches Sb–S"}, {"frequency_cm-1": 308, "symmetry": "A′", "area_percent_of_strongest": 37, "kinetic_energy_and_motion": "S 81%, Sb 19%; stretches Sb–S"}, {"frequency_cm-1": 310, "symmetry": "A″", "area_percent_of_strongest": 8, "kinetic_energy_and_motion": "S 80%, Sb 19%; stretches Sb–S"}, {"frequency_cm-1": 325, "symmetry": "A′", "area_percent_of_strongest": 13, "kinetic_energy_and_motion": "N 37%, H 26%, C 25%; bends C₂H₉N₂ groups"}, {"frequency_cm-1": 331, "symmetry": "A′", "area_percent_of_strongest": 100, "kinetic_energy_and_motion": "S 75%; stretches Sb–S"}, {"frequency_cm-1": 335, "symmetry": "A″", "area_percent_of_strongest": 8, "kinetic_energy_and_motion": "S 83%, Sb 17%; stretches Sb–S"}, {"frequency_cm-1": 351, "symmetry": "A″", "area_percent_of_strongest": "<1", "kinetic_energy_and_motion": "N 56%, H 33%; bends C₂H₉N₂ groups"}, {"frequency_cm-1": 422, "symmetry": "A″", "area_percent_of_strongest": 4, "kinetic_energy_and_motion": "H 87%; bends C₂H₉N₂ groups"}, {"frequency_cm-1": 423, "symmetry": "A′", "area_percent_of_strongest": "<1", "kinetic_energy_and_motion": "H 83%; bends C₂H₉N₂ groups"}, {"frequency_cm-1": 464, "symmetry": "A′", "area_percent_of_strongest": "<1", "kinetic_energy_and_motion": "H 45%, N 40%; bends C₂H₉N₂ groups"}, {"frequency_cm-1": 507, "symmetry": "A″", "area_percent_of_strongest": "<1", "kinetic_energy_and_motion": "N 56%, H 29%, C 15%; bends C₂H₉N₂ groups"}, {"frequency_cm-1": 597, "symmetry": "A″", "area_percent_of_strongest": "<1", "kinetic_energy_and_motion": "H 83%, N 16%; bends C₂H₉N₂ groups"}, {"frequency_cm-1": 615, "symmetry": "A′", "area_percent_of_strongest": 2, "kinetic_energy_and_motion": "H 72%, N 26%; bends C₂H₉N₂ groups"}, {"frequency_cm-1": 794, "symmetry": "A′", "area_percent_of_strongest": "<1", "kinetic_energy_and_motion": "H 90%; bends C₂H₉N₂ groups"}, {"frequency_cm-1": 799, "symmetry": "A″", "area_percent_of_strongest": "<1", "kinetic_energy_and_motion": "H 91%; bends C₂H₉N₂ groups"}, {"frequency_cm-1": 931, "symmetry": "A″", "area_percent_of_strongest": "<1", "kinetic_energy_and_motion": "H 48%, C 44%"}, {"frequency_cm-1": 941, "symmetry": "A′", "area_percent_of_strongest": "<1", "kinetic_energy_and_motion": "H 50%, C 44%"}, {"frequency_cm-1": 960, "symmetry": "A′", "area_percent_of_strongest": "<1", "kinetic_energy_and_motion": "H 77%, C 16%; bends C₂H₉N₂ groups"}, {"frequency_cm-1": 981, "symmetry": "A″", "area_percent_of_strongest": "<1", "kinetic_energy_and_motion": "H 75%, C 15%; bends C₂H₉N₂ groups"}, {"frequency_cm-1": 1022, "symmetry": "A″", "area_percent_of_strongest": "<1", "kinetic_energy_and_motion": "H 77%; bends C₂H₉N₂ groups"}, {"frequency_cm-1": 1044, "symmetry": "A′", "area_percent_of_strongest": "<1", "kinetic_energy_and_motion": "C 46%, N 36%, H 18%; stretches C–N"}, {"frequency_cm-1": 1050, "symmetry": "A″", "area_percent_of_strongest": "<1", "kinetic_energy_and_motion": "C 47%, N 32%, H 21%; stretches C–N"}, {"frequency_cm-1": 1053, "symmetry": "A′", "area_percent_of_strongest": "<1", "kinetic_energy_and_motion": "H 72%, N 15%; bends C₂H₉N₂ groups"}, {"frequency_cm-1": 1094, "symmetry": "A′", "area_percent_of_strongest": "<1", "kinetic_energy_and_motion": "H 67%, C 20%; bends C₂H₉N₂ groups"}, {"frequency_cm-1": 1097, "symmetry": "A″", "area_percent_of_strongest": "<1", "kinetic_energy_and_motion": "C 39%, H 34%, N 27%; stretches C–N"}, {"frequency_cm-1": 1100, "symmetry": "A′", "area_percent_of_strongest": "<1", "kinetic_energy_and_motion": "H 66%, C 20%; bends C₂H₉N₂ groups"}, {"frequency_cm-1": 1116, "symmetry": "A″", "area_percent_of_strongest": "<1", "kinetic_energy_and_motion": "H 91%; bends C₂H₉N₂ groups"}, {"frequency_cm-1": 1197, "symmetry": "A″", "area_percent_of_strongest": "<1", "kinetic_energy_and_motion": "H 64%, C 25%; bends C₂H₉N₂ groups"}, {"frequency_cm-1": 1199, "symmetry": "A′", "area_percent_of_strongest": "<1", "kinetic_energy_and_motion": "H 62%, C 27%; bends C₂H₉N₂ groups"}, {"frequency_cm-1": 1286, "symmetry": "A″", "area_percent_of_strongest": "<1", "kinetic_energy_and_motion": "H 67%, C 27%; bends C₂H₉N₂ groups"}, {"frequency_cm-1": 1296, "symmetry": "A′", "area_percent_of_strongest": "<1", "kinetic_energy_and_motion": "H 71%, C 25%; bends C₂H₉N₂ groups"}, {"frequency_cm-1": 1315, "symmetry": "A′", "area_percent_of_strongest": "<1", "kinetic_energy_and_motion": "H 78%; bends C₂H₉N₂ groups"}, {"frequency_cm-1": 1321, "symmetry": "A″", "area_percent_of_strongest": 1, "kinetic_energy_and_motion": "H 87%; bends C₂H₉N₂ groups"}, {"frequency_cm-1": 1336, "symmetry": "A″", "area_percent_of_strongest": "<1", "kinetic_energy_and_motion": "H 83%; bends C₂H₉N₂ groups"}, {"frequency_cm-1": 1340, "symmetry": "A′", "area_percent_of_strongest": 1, "kinetic_energy_and_motion": "H 90%; bends C₂H₉N₂ groups"}, {"frequency_cm-1": 1373, "symmetry": "A′", "area_percent_of_strongest": "<1", "kinetic_energy_and_motion": "H 76%, C 17%; bends C₂H₉N₂ groups"}, {"frequency_cm-1": 1379, "symmetry": "A″", "area_percent_of_strongest": "<1", "kinetic_energy_and_motion": "H 75%, C 19%; bends C₂H₉N₂ groups"}, {"frequency_cm-1": 1419, "symmetry": "A″", "area_percent_of_strongest": "<1", "kinetic_energy_and_motion": "H 65%, C 31%; bends C₂H₉N₂ groups"}, {"frequency_cm-1": 1429, "symmetry": "A′", "area_percent_of_strongest": "<1", "kinetic_energy_and_motion": "H 64%, C 33%; bends C₂H₉N₂ groups"}, {"frequency_cm-1": 1480, "symmetry": "A″", "area_percent_of_strongest": "<1", "kinetic_energy_and_motion": "H 94%; bends C₂H₉N₂ groups"}, {"frequency_cm-1": 1491, "symmetry": "A′", "area_percent_of_strongest": "<1", "kinetic_energy_and_motion": "H 93%; bends C₂H₉N₂ groups"}, {"frequency_cm-1": 1512, "symmetry": "A′", "area_percent_of_strongest": "<1", "kinetic_energy_and_motion": "H 93%; bends C₂H₉N₂ groups"}, {"frequency_cm-1": 1514, "symmetry": "A″", "area_percent_of_strongest": "<1", "kinetic_energy_and_motion": "H 93%; bends C₂H₉N₂ groups"}, {"frequency_cm-1": 1555, "symmetry": "A′", "area_percent_of_strongest": "<1", "kinetic_energy_and_motion": "H 89%; bends C₂H₉N₂ groups"}, {"frequency_cm-1": 1555, "symmetry": "A″", "area_percent_of_strongest": "<1", "kinetic_energy_and_motion": "H 89%; bends C₂H₉N₂ groups"}, {"frequency_cm-1": 1626, "symmetry": "A′", "area_percent_of_strongest": "<1", "kinetic_energy_and_motion": "H 93%; bends C₂H₉N₂ groups"}, {"frequency_cm-1": 1627, "symmetry": "A″", "area_percent_of_strongest": "<1", "kinetic_energy_and_motion": "H 93%; bends C₂H₉N₂ groups"}, {"frequency_cm-1": 1633, "symmetry": "A′", "area_percent_of_strongest": 1, "kinetic_energy_and_motion": "H 97%; bends C₂H₉N₂ groups"}, {"frequency_cm-1": 1635, "symmetry": "A″", "area_percent_of_strongest": "<1", "kinetic_energy_and_motion": "H 97%; bends C₂H₉N₂ groups"}, {"frequency_cm-1": 1681, "symmetry": "A′", "area_percent_of_strongest": "<1", "kinetic_energy_and_motion": "H 97%; bends C₂H₉N₂ groups"}, {"frequency_cm-1": 1682, "symmetry": "A″", "area_percent_of_strongest": "<1", "kinetic_energy_and_motion": "H 97%; bends C₂H₉N₂ groups"}, {"frequency_cm-1": 2370, "symmetry": "A′", "area_percent_of_strongest": 2, "kinetic_energy_and_motion": "H 90%; stretches N–H"}, {"frequency_cm-1": 2393, "symmetry": "A″", "area_percent_of_strongest": "<1", "kinetic_energy_and_motion": "H 91%; stretches N–H"}, {"frequency_cm-1": 2990, "symmetry": "A′", "area_percent_of_strongest": 7, "kinetic_energy_and_motion": "H 95%; stretches C–H symmetrically"}, {"frequency_cm-1": 2991, "symmetry": "A″", "area_percent_of_strongest": "<1", "kinetic_energy_and_motion": "H 95%; stretches C–H symmetrically"}, {"frequency_cm-1": 3025, "symmetry": "A″", "area_percent_of_strongest": 1, "kinetic_energy_and_motion": "H 93%; stretches C–H"}, {"frequency_cm-1": 3025, "symmetry": "A′", "area_percent_of_strongest": 5, "kinetic_energy_and_motion": "H 93%; stretches C–H"}, {"frequency_cm-1": 3035, "symmetry": "A′", "area_percent_of_strongest": 1, "kinetic_energy_and_motion": "H 92%; stretches C–H"}, {"frequency_cm-1": 3037, "symmetry": "A″", "area_percent_of_strongest": "<1", "kinetic_energy_and_motion": "H 92%; stretches C–H"}, {"frequency_cm-1": 3082, "symmetry": "A′", "area_percent_of_strongest": "<1", "kinetic_energy_and_motion": "H 90%; stretches C–H antisymmetrically"}, {"frequency_cm-1": 3085, "symmetry": "A″", "area_percent_of_strongest": "<1", "kinetic_energy_and_motion": "H 90%; stretches C–H antisymmetrically"}, {"frequency_cm-1": 3198, "symmetry": "A″", "area_percent_of_strongest": 2, "kinetic_energy_and_motion": "H 95%; stretches N–H"}, {"frequency_cm-1": 3202, "symmetry": "A′", "area_percent_of_strongest": 4, "kinetic_energy_and_motion": "H 94%; stretches N–H"}, {"frequency_cm-1": 3224, "symmetry": "A″", "area_percent_of_strongest": 5, "kinetic_energy_and_motion": "H 92%; stretches N–H antisymmetrically"}, {"frequency_cm-1": 3224, "symmetry": "A′", "area_percent_of_strongest": 1, "kinetic_energy_and_motion": "H 92%; stretches N–H antisymmetrically"}, {"frequency_cm-1": 3344, "symmetry": "A″", "area_percent_of_strongest": 2, "kinetic_energy_and_motion": "H 95%; stretches N–H symmetrically"}, {"frequency_cm-1": 3347, "symmetry": "A′", "area_percent_of_strongest": 7, "kinetic_energy_and_motion": "H 95%; stretches N–H"}, {"frequency_cm-1": 3428, "symmetry": "A″", "area_percent_of_strongest": 5, "kinetic_energy_and_motion": "H 92%; stretches N–H antisymmetrically"}, {"frequency_cm-1": 3428, "symmetry": "A′", "area_percent_of_strongest": 1, "kinetic_energy_and_motion": "H 92%; stretches N–H antisymmetrically"}], "optical_modes_by_where_symmetry_allows_them": {"Raman and infrared": "55A′ + 56A″"}, "mean_electronic_permittivity": 4.79}, "ground_state": {"method": "r²SCAN+rVV10", "program": "dft", "energy_above_hull_meV_per_atom": 50, "magnetic_order": "none"}, "notes_on_the_results": {"notes": ["Its lines under 50 cm⁻¹ aren't counted among the strongest, in the shares or in the efficiencies. They lie close to the laser's own line, and their areas go nearly as the inverse square of an unsure frequency. As calculated, and in percent of the strongest line above 50 cm⁻¹, those areas are 9 at 30, under 1 at 36, 1 at 42 and 2 at 48 cm⁻¹.", "In the vibration at 331 cm⁻¹, with the largest move of an atom taken as 0.1 Å, the first-order changes of length include +0.08 to +0.11 Å for Sb–S (2.43 to 2.45 Å long), −0.04 to +0.02 Å for Ag–S (2.45 to 2.64 Å long, and changing most at 2.64) and −0.03 to +0.01 Å for Ag–Sb (2.81 to 3.33 Å long, and changing most at 2.81).", "For the three strongest lines above 50 cm⁻¹, the sites with at least 15% of the kinetic energy are: S2 (30%), S3 (29%) and S1 (16%) in the A′ line at 331 cm⁻¹; S1 (62%), Sb (19%) and S3 (16%) in the A′ line at 308 cm⁻¹; N1 (29%) in the A′ line at 325 cm⁻¹. An element's sites are numbered in the structure's order.", "With a least direct gap of only 2.52 eV in r²SCAN+rVV10, the Raman strengths are rough, and in our test a gap of 1.2 eV gave ZnO the wrong strongest line. They grow fast as a gap narrows, so any error in the gap shows in them, and a laser of 2.33 eV that is near the real gap, or above it, gives other strengths, by resonance."]}, "run_times": {"this_property": ["r²SCAN+rVV10 finite-difference Γ-point phonons with their ground state (38 atoms, 40 k-points): 21 min on 16 vCPUs (Intel Xeon).", "r²SCAN DFPT permittivity and Born charges with their ground state (38 atoms, 40 k-points, further k-points of its own for the field's response): 1.8 min on 16 vCPUs (Intel Xeon).", "r²SCAN DFPT Raman tensors and χ⁽²⁾ with their ground state (38 atoms, 24 k-points, 60-point k-mesh for the density and further k-points of its own for the field's response): 20 min on 16 vCPUs (Intel Xeon).", "Together these used 11 vCPU-hours."]}}